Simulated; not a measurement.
{"formula": "Na2PbF4", "space_group": "Fd-3m", "property": "Bader charges", "method": {"name": "r²SCAN, with Bader's analysis of the density", "program": "our DFT code", "known_error": "In our tests on over 100 crystals, our DFT code's and VASP's mean charges of an element differed by 0.01 e in the median, and by about 0.3 e at most, in perchlorates, where our DFT code's match a calculation with all the electrons."}, "notes": ["A Bader charge is not an oxidation state: in a salt it's usually smaller, and in an alloy it also counts how the atoms share the space.", "Our own script averages the atoms' charges, and gives any maximum of the density on a bond between two like atoms of a non-metal or metalloid to those atoms.", "The values leave out spin–orbit coupling.", "The remaining notes are on the crystal's structure and ground state.", "Without spin–orbit coupling, the gap in r²SCAN of a halide of Tl or Pb is typically about 10% too narrow.", "With spin–orbit coupling a gap in r²SCAN is usually too narrow, so it needn't be nearer the real one than the gap without."], "structure": {"origin_choice": 2, "cell": {"a": 9.67}, "sites": [["Na", "16c", 0, 0, 0], ["Pb", "8b", 0.375, 0.375, 0.375], ["F", "32e", 0.2374, 0.2374, 0.2374]], "relaxed_in": "r²SCAN", "starting_structure": "a calculated one from the Alexandria database"}, "values": {"mean_charges_e": {"Na": 0.9, "Pb": 1.53, "F": -0.83}, "mean_basin_volumes_Å3": {"Na": 8.1, "Pb": 26.3, "F": 17.7}}, "ground_state": {"method": "r²SCAN", "program": "our DFT code", "energy_above_hull_meV_per_atom": 78, "magnetic_order": "none"}, "notes_on_the_results": {"notes": ["The remaining notes are on the crystal's structure and ground state.", "The crystal's relaxation began in space group I4_1/amd with 14 atoms in the primitive cell, and ended within 0.03 Å of the higher symmetry of space group Fd-3m."]}, "run_times": {"this_property": ["Our DFT code, r²SCAN single point with Bader charges (14 atoms, 192 k-points): 26 s on 4 vCPUs (Intel Xeon)."]}}